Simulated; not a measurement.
{"formula": "Ho6Mn23", "space_group": "Fm-3m", "property": "electric field gradients and quadrupole couplings", "method": {"name": "r²SCAN", "program": "our DFT code", "known_error": "In our tests on 74 crystals, none a known magnet or with a U, 83 quadrupole couplings lay typically 10% from the measured ones, but small ones can be far off, and in four salts with nearly degenerate d orbitals Fe's Mössbauer splittings were mostly 1.6 to 3 times too large."}, "notes": ["The gradients are for atoms at rest. Vzz is the tensor's principal value of largest size. A coupling is the size of eQVzz/h, for the isotope's tabulated quadrupole moment Q (Stone, IAEA, INDC(NDS)-0833, 2021). A site's number counts its element's sites in the structure's order.", "The gradients are those of the magnetic state, whose order, uneven filling of the orbitals or slight distortion can give a site a gradient or an asymmetry that the structure's symmetry forbids. Where it makes a site's atoms differ, the largest is given. An NQR line leaves out the hyperfine field of that order, which would split it.", "In our tests on five metals of lanthanides with 4f in the core, each relaxed in both codes, our DFT code's and VASP's gradients at atoms other than the lanthanide and Pt differed by up to a quarter, and small ones and their asymmetries by more.", "Any hyperfine field from the 4f moments of Ho is left out.", "The remaining notes are on the crystal's structure and ground state.", "Ho is calculated as trivalent, with its 4f electrons held in the core, so their moment and levels are left out. Its PAW file is pslibrary's, regenerated with an added f projector that was set by agreement with VASP.", "r²SCAN can give a metal moments that are too large, or that the real one lacks, and can choose the wrong order.", "r²SCAN's large moments on Mn made several metals' volumes over 5% too large in our tests."], "caution": "The crystal's structure or ground state is in some doubt; see the notes after the results.", "structure": {"cell": {"a": 12.677}, "sites": [["Ho", "24e", 0.296, 0, 0], ["Mn", "4a", 0, 0, 0], ["Mn", "24d", 0, 0.25, 0.25], ["Mn", "32f", 0.1197, 0.1197, 0.1197], ["Mn", "32f", 0.3224, 0.3224, 0.3224]], "relaxed_in": "r²SCAN", "starting_structure": "a measured one from the Crystallography Open Database"}, "values": {"sites": {"Ho": {"Vzz_1e21_V_per_m2": null}, "Mn1": {"Vzz_1e21_V_per_m2": 0.0}, "Mn2": {"Vzz_1e21_V_per_m2": -4.34, "asymmetry": 0.59, "Vzz_axis": "along ⟨100⟩", "isotope": "55Mn", "quadrupole_coupling_size_MHz": 34.6, "highest_NQR_line_MHz": 9.8}, "Mn3": {"Vzz_1e21_V_per_m2": -4.18, "asymmetry": 0.0, "Vzz_axis": "along ⟨111⟩ (towards a neighbouring Mn)", "isotope": "55Mn", "quadrupole_coupling_size_MHz": 33.3, "highest_NQR_line_MHz": 10.0}, "Mn4": {"Vzz_1e21_V_per_m2": 0.42, "asymmetry": 0.0, "Vzz_axis": "along ⟨111⟩", "isotope": "55Mn", "quadrupole_coupling_size_MHz": 3.36, "highest_NQR_line_MHz": 1.01}}}, "ground_state": {"method": "r²SCAN", "program": "our DFT code", "energy_above_hull_meV_per_atom": 0, "magnetic_order_without_4f_moments": "ferrimagnetic"}, "notes_on_the_results": {"notes": ["In 10²¹ V/m², Vzz comes out as +11.0 (asymmetry 0.00) at Ho. That isn't given as a value, since the 4f electrons are frozen as a round shell, which leaves out their own gradient.", "By Löwdin's projections, Mn2's d orbitals hold 5.53 electrons, and dxy + dx²−y² − (dxz + dyz)/2 − dz² is −0.10, with z along the axis of Vzz; Mn3's d orbitals hold 5.55 electrons, and dxy + dx²−y² − (dxz + dyz)/2 − dz² is −0.12, with z along the axis of Vzz; Mn4's d orbitals hold 5.72 electrons, and dxy + dx²−y² − (dxz + dyz)/2 − dz² is −0.01, with z along the axis of Vzz. These counts move charge from anions to cations, so they compare only between sites with like neighbours, and to about 0.03 electron. A positive imbalance makes Vzz more positive, but uneven p orbitals, which aren't counted, often outweigh it.", "The remaining notes are on the crystal's structure and ground state.", "Its volume ends 8% larger than in the measured structure from which it began, which is beyond the usual error."]}, "run_times": {"this_property": ["Our DFT code, r²SCAN single point with electric field gradients, 2 runs (29 atoms, spin-polarised): 76 s (5×5×5 k-mesh) and 97 s (6×6×6 k-mesh) on 16 vCPUs (Intel Xeon).", "Our DFT code, r²SCAN single point (29 atoms, 6×6×6 k-mesh, spin-polarised): 88 s on 16 vCPUs (Intel Xeon).", "Together these used 70 vCPU-minutes."]}}